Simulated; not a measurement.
{"step": "Ir(EtCp)(chd)* → Ir(chd)* + (EtCp)*", "covered_by": "NH*, 6 in the cell, or 3.7 a nm²", "abbreviations": {"EtCp": "ethylcyclopentadienyl, C7H9", "chd": "1,3-cyclohexadiene, C6H8"}, "face": "Ir(111)", "about": "Part of a network of reactions for the thermal atomic layer deposition of Ir on itself. The slab was cut from the crystal at rev-vdW-DF2's lattice (a = 3.859 Å), and is 11.1 Å thick, with its lowest 67% of atoms held. In rev-vdW-DF2's tests of this slab with Cl, CO and an adatom, a finer k-mesh than the energies' moved an energy of adsorption by up to 0.02 eV (1.0%), a wider cell (where the site was the same) by 0.05 eV (2.3%), and more held layers by 0.06 eV (2.9%), where the percentages are of those energies' mean size.", "method": "Plane-wave PAW DFT in our DFT code. rev-vdW-DF2 made the structures and vibrations, from starts that learned potentials proposed, and r²SCAN+rVV10, optB88-vdW and RPBE are single points on those structures. optB88-vdW is close kin to rev-vdW-DF2, so their agreement shows little. RPBE has no dispersion, so it binds large fragments too weakly, to the slab and to each other. A star marks what is adsorbed. Energies are electronic, with no zero-point energy unless they say so. PET-MAD ran with D3 dispersion. The slab is Ir150, with its lowest 100 atoms held, in a cell of 1.61 nm² by 32.5 Å, with a dipole correction. Its k-mesh is 2×2 shifted for structures and 3×3 shifted for energies, which are extrapolated from a Gaussian smearing of 0.2 eV. Each energy had a search for lower electronic states. rev-vdW-DF2's also tested for a magnet, and the other methods have spin only where it found one. In a bond or a structure the slab's atoms are marked (s) and the layer's (l), and z is from the slab's highest atom under the layer alone. Atoms count as bonded within 1.22 times the sum of their covalent radii plus 0.1 Å, and hollows of different stacking aren't told apart. Wavenumbers are with the slab held still, so by the reduced mass the stretch of a bond to one of its atoms is too low, by up to about half where that atom is much the lighter. The layer is held still too, so the stretch of a heavy atom's bond to one of its light atoms can be several times too low. The layer's copies are spectators, and whatever the equation names is added to them. Every structure has that same count, which stay whole on the slab but are arranged anew, and its energy is taken against the layer alone, as its own search arranged it, which needn't be the lowest way. What is added can squeeze the spectators into the rest of a small cell, which can cost more than on a wide face at this coverage. Only a metal atom that is added, bare or in a complex, may bond to spectators, and not if one of its ligands is their like. Any other bond to one counts as another species, and so as another step. Whether such a layer would form, or last at a process's temperature, isn't tested here. Each reactant and product is at its lowest found, in a cell of its own with the whole layer. But Ir(EtCp)(chd)* was sought by landing the free molecule, so a lower form may lie behind a barrier. A path may pass through such a form, and the values still count from the given one.", "the_layer_alone_in_rev-vdW-DF2": {"copies_by_their_bonds": {"N to 3 Ir": 6}}, "search": "The learned potential PET-MAD began 64 scans, tried tops in 192 further arrangements of the spectators, and refined the lowest. DFT tried 2 of its lowest paths, and a lower one may exist. Moves between sites, of the spectators too, are taken to be faster than the step.", "known_errors": ["Against 15 barriers of small molecules on Ru, Rh, Ir and NiAl, derived from measurements (three are those of functionals that match molecular beams, one of them RPBE), the mean absolute error was 0.41 eV (46% of the mean size) in rev-vdW-DF2, 0.50 (55%) in r²SCAN+rVV10, 0.35 (39%) in optB88-vdW and 0.16 (18%) in RPBE. On average rev-vdW-DF2 put the 7 from the gas 0.56 eV (77%) too low, the 5 splittings on the surface 0.29 eV (31%) too low and the 3 recombinations 0.28 eV (22%) too high. In rev-vdW-DF2, 29 differences between them of over 0.2 eV (0.87 on average) were 58% off, and 86% had the right sign. So rev-vdW-DF2 missed our pass mark (0.2 eV and 25%, with differences under 50% off and 85% right in sign). RPBE met it. Trends between faces are barely tested. No measured case had a halogen, a precursor or a large ligand, or was on Mo or a silicide.", "In all 26 whole reactions that were checked against tabulated enthalpies (of metal halides, carbonyls and RuO₄), all four methods put the way from the gaseous precursor to the film too far uphill, by a mean 1.6 to 1.9 eV a molecule (47% to 57% of the mean size). Their spread doesn't show this error, and how it's shared among the steps is unknown.", "That check is of clean faces. Among spectators only two values were checked, water's binding among O on Ru and CO's barrier to burning among O on Rh (with 0.44 of a layer, against the measured 0.5), and the mean absolute error was 0.18 eV (20% of the mean size) in rev-vdW-DF2, 0.33 (37%) in r²SCAN+rVV10, 0.18 (21%) in optB88-vdW and 0.27 (30%) in RPBE. These are too few for a pass.", "A lower arrangement may exist. A fragment that is no step's reactant has seldom had such a start.", "Of 161 random states and tops on covered faces, a search twice as long from another seed found one lower by over 0.1 eV for 29 (18%), by 1.12 eV at most, and only a higher one for 25. It found one for 1 of the 2 that had none.", "In 14 random cases with no spin in the narrower cells, VASP's r²SCAN+rVV10 gave the saddles' heights over their two ends within 0.008 eV of this program's on average (1.0% of their mean size), and 0.04 eV at worst."], "outcome": "The top is a saddle that was converged on DFT's forces, with a negative curvature along its mode. DFT relaxations from its two sides gave the structures before and after it. Those could stop at 0.05 eV/Å, so either may be a shelf and no true minimum. It's the highest point of a path of several stages, not all of which DFT followed. The saddle's mode hardly changes the reacting Ir–C distance, so it's mainly another motion, such as a turn, a slide or an approach to the slab.", "top_above_the_reactants_eV": {"covered": {"rev-vdW-DF2": 1.14, "r²SCAN+rVV10": 0.9, "optB88-vdW": 1.26, "RPBE": 2.57, "range": "1.67 eV, 114% of their mean size (0.36 eV without RPBE)"}, "clean": {"rev-vdW-DF2": 0.42, "r²SCAN+rVV10": 0.38, "optB88-vdW": 0.55, "RPBE": 1.06}}, "top_above_the_free_molecule_eV": {"covered": {"r²SCAN+rVV10": -0.27, "optB88-vdW": 0.11, "RPBE": 2.82, "signs": "differ"}, "clean": {"rev-vdW-DF2": -0.87, "r²SCAN+rVV10": -1.33, "optB88-vdW": -0.84, "RPBE": 1.61}}, "rise_of_the_top_from_the_clean_face_eV": {"optB88-vdW": 0.95, "RPBE": 1.21, "signs": "agree"}, "rates": {"about": "By transition-state theory, at kT/h over the highest in free energy of the top and the two sides, with no tunnelling, diffusion or count of equivalent paths. Where two fragments meet, a constant is per site, and is to be multiplied by both coverages. The adsorbate's atoms vibrate harmonically on a rigid slab, with imaginary modes and those under 50 cm⁻¹ raised to that, which understates the entropy of what is loosely bound. They leave out the layer's own vibrations and the entropy of its arrangements. The products apart have no energy here, so no rise to them is counted.", "°C": [200, 300, 400], "forward": {"rev-vdW-DF2_zero_point_change_to_the_top_eV": -0.2, "rev-vdW-DF2_prefactor_over_the_top_at_300_°C_per_s": "3.7e+11", "log10_rate_constant_per_s": {"rev-vdW-DF2": [1.5, 3.3, 4.6], "r²SCAN+rVV10": [4.1, 5.4, 6.4], "optB88-vdW": [0.3, 2.3, 3.7], "RPBE": [-13.7, -9.3, -6.1], "range": [17.8, 14.7, 12.5], "range_without_RPBE": [3.8, 3.1, 2.7]}}, "from_the_gas": {"about": "Of an ideal gas that is trapped at every collision, and then either leaves or takes this step, on 15 sites a nm². It assumes a free way to where the path begins, which may be a ready hole in the layer, so the real chance may be orders of magnitude lower.", "collisions_per_site_and_s_at_10_Pa": [4200.0, 3800.0, 3500.0], "log10_chance_per_collision_if_the_way_in_is_free": {"rev-vdW-DF2": [-7.0, -6.8, -6.6], "r²SCAN+rVV10": [-2.0, -2.7, -3.1], "optB88-vdW": [-6.1, -6.0, -5.9], "RPBE": [-34.9, -29.8, -26.2], "range": [32.9, 27.1, 23.1], "range_without_RPBE": [5.0, 4.1, 3.5]}}}, "in_rev-vdW-DF2": {"apart": {"Ir(EtCp)(chd)*": "it lies clear of the slab"}, "along_the_path": {"before": {"eV_against_the_top_on_the_structures_mesh": -0.24, "parting_Ir1–C16_Å": 2.13, "bonded": "C to 1 Ir (×3)"}, "top": {"eV_against_the_top_on_the_structures_mesh": 0.0, "parting_Ir1–C16_Å": 2.13, "bonded": "C to 1 Ir (×3)"}, "after": {"eV_against_the_top_on_the_structures_mesh": -2.58, "parting_Ir1–C16_Å": 3.5, "bonded": "Ir to 3 Ir; C to 1 Ir (×3)"}}, "at_the_top": {"bonds_to_the_slab_Å": {"C10–Ir(s)": [2.29], "C12–Ir(s)": [2.19], "C14–Ir(s)": [2.06]}, "own_bonds_Å": {"C2–C6": 1.53, "C6–C9": 1.49, "C9–C10": 1.43, "C10–C12": 1.5, "Ir1–C14": 2.28, "C12–C14": 1.52, "Ir1–H15": 1.87, "C14–H15": 1.19, "Ir1–C16": 2.13, "C9–C16": 1.43, "C14–C16": 1.5, "Ir1–C18": 2.08, "Ir1–C20": 2.11, "C18–C20": 1.45, "Ir1–C22": 2.23, "C20–C22": 1.42, "C22–C24": 1.51, "C24–C27": 1.53, "Ir1–C30": 2.12, "C18–C30": 1.44, "C27–C30": 1.51}, "bader_charge_e": -0.05, "bader_charges_e": {"Ir1": 0.42, "C2": 0.02, "C6": 0.04, "C9": -0.0, "C10": -0.09, "C12": -0.07, "C14": -0.19, "C16": -0.23, "C18": -0.09, "C20": -0.09, "C22": -0.07, "C24": 0.04, "C27": 0.05, "C30": -0.06}, "work_function_eV": {"the_layer_alone": 4.24, "with_it": 3.56}, "wavenumbers_cm-1": "48i 28 53 66 78 80 85 92 120 145 151 201 211 236 265 283 321 335 401 434 454 468 510 554 557 583 597 618 657 728 736 750 770 816 835 856 859 865 875 881 894 911 927 950 975 977 992 996 1019 1035 1043 1051 1099 1107 1122 1154 1163 1183 1210 1230 1249 1281 1292 1312 1325 1359 1374 1375 1386 1390 1398 1426 1435 1437 1446 1450 2145 2542 2758 2804 2882 2895 2900 2920 2926 2945 2985 3003 3021 3035 3064 3077 3077", "to_the_nearest_spectators_Å": ["H28–H(l) 2.44", "H11–N(l) 2.47", "H25–N(l) 3.11"], "structure_Å": "Ir1 0.00 0.00 3.23; C2 -0.05 -4.35 3.65; H3 0.62 -4.27 2.78; H4 0.24 -3.58 4.39; H5 0.10 -5.34 4.10; C6 -1.51 -4.18 3.22; H7 -2.19 -4.38 4.07; H8 -1.77 -4.95 2.46; C9 -1.86 -2.84 2.67; C10 -3.15 -2.46 2.19; H11 -4.04 -3.00 2.52; C12 -3.22 -0.98 1.97; H13 -3.85 -0.41 2.68; C14 -1.75 -0.62 1.90; H15 -1.58 0.47 2.35; C16 -0.95 -1.75 2.48; H17 0.05 -2.06 2.05; C18 0.78 0.22 5.15; H19 0.29 -0.27 6.00; C20 0.35 1.51 4.66; H21 -0.51 2.02 5.10; C22 1.02 1.97 3.49; H23 0.59 2.82 2.95; C24 2.50 1.77 3.32; H25 2.76 1.93 2.25; H26 3.04 2.57 3.87; C27 2.95 0.37 3.76; H28 3.34 -0.18 2.88; H29 3.76 0.42 4.51; C30 1.78 -0.41 4.32; H31 1.96 -1.47 4.51; Ir(s) -2.75 -2.95 0.00; Ir(s) -4.08 -0.56 0.00; Ir(s) -1.38 -0.51 -0.13; H(l) 5.45 -1.23 2.26; N(l) -5.47 -4.53 1.19; N(l) 5.32 3.38 1.24"}}, "notes": ["Ir(EtCp)(chd)* is bound differently on the clean face (C to 1 Ir), so the two faces' values are of unlike states.", "On the clean face, the saddle's mode hardly changes the reacting Ir–C distance, so it's mainly another motion, such as a turn, a slide or an approach to the slab.", "In RPBE the reactant lies above the free molecule at this structure, so barriers and rates from that state mean little there."], "doubts": ["The barrier to getting through the layer from the gas has no estimate here, and may be what limits this step."], "run_times": ["a search for a fragment's layers with the learned potential PET-MAD (200 atoms): 5,851 s on 16 vCPUs (AMD EPYC).", "anneals by molecular dynamics, and relaxations with a learned potential, and not DFT (162 atoms): 202 s on one shared H100.", "relaxations with a learned potential, and not DFT (162 atoms): 1 s on one shared H100.", "rev-vdW-DF2 relaxation of a slab in our DFT code, 5 runs (162 atoms): 219 to 295 s each on 16 vCPUs (AMD EPYC).", "a run of our DFT code that needed more memory, 3 runs (162 to 193 atoms): 285 to 349 s each on 16 vCPUs (AMD EPYC).", "rev-vdW-DF2 single point on a slab in our DFT code, with a search for lower electronic states, 3 runs (162 to 193 atoms): 862 to 959 s each on 32 vCPUs (AMD EPYC).", "a search for a fragment's poses with the learned potential PET-MAD (181 atoms): 1,815 s on 16 vCPUs (AMD EPYC).", "a search for a step's saddles with the learned potential PET-MAD, 2 runs (181 to 193 atoms): 5,127 to 14,437 s each on 16 vCPUs (AMD EPYC).", "a search for a fragment's poses among spectators with the learned potential PET-MAD (193 atoms): 760 s on 16 vCPUs (AMD EPYC).", "rev-vdW-DF2 search for a saddle and its ends in our DFT code, with the learned potential PET-MAD choosing the steps (193 atoms): 6,466 s on 16 vCPUs (AMD EPYC).", "r²SCAN+rVV10 single point on a slab in our DFT code, with a search for lower electronic states, 2 runs (162 to 193 atoms): 919 to 1,064 s each on 16 vCPUs (AMD EPYC).", "optB88-vdW single point on a slab in our DFT code, with a search for lower electronic states, 2 runs (162 to 193 atoms): 295 to 316 s each on 16 vCPUs (AMD EPYC, Intel Xeon).", "RPBE single point on a slab in our DFT code, with a search for lower electronic states, 2 runs (162 to 193 atoms): 247 to 442 s each on 16 vCPUs (AMD EPYC, Intel Xeon).", "rev-vdW-DF2 single point on a slab in our DFT code, with a search for lower electronic states (162 atoms): 137 s on 16 vCPUs (AMD EPYC).", "rev-vdW-DF2 force constants of an adsorbate by finite differences in our DFT code, 6 runs (193 atoms): 2,325 to 6,914 s each on 16 vCPUs (AMD EPYC, Intel Xeon)."]}